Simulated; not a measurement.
{"formula": "RbTlZrS3", "space_group": "P2_1/m", "property": "one free layer's structure and bands, and the energy to peel it off the crystal", "method": {"name": "r²SCAN+rVV10, with HSE06 for the gap that is marked so", "program": "dft", "known_error": "In our tests its exfoliation energies lay within the wide scatter of measurements for three crystals and 35% under the one measurement for a fourth, the gaps of 11 monolayers were on average a fifth narrower than tunnelling spectra give on a substrate (which itself narrows them), and the ionisation energies of three dichalcogenides were within 0.15 eV of the usual values on a substrate, so that with the narrow gaps their affinities came out 0.4 to 0.6 eV too large, while wide-gap BN's ionisation energy was 1.5 eV too small. Those tests were all without HSE06."}, "notes": ["Here k is in the reciprocal vectors of the layer's cell.", "The layer's other figures leave out spin–orbit coupling.", "The layer was relaxed with about 14 Å of vacuum between its images, keeping its symmetry, and wasn't tested for distortions or unstable vibrations. Its cell is converged to about 0.3% by its stress, with any steps made between relaxations in fixed cells.", "The space group and the ground state are the bulk crystal's, as are the sizes of the errors in the later notes, though their warnings about the method hold for the layer too.", "The remaining notes are on the crystal's structure and ground state.", "The gap in r²SCAN+rVV10 is typically 20 to 30% too narrow, by our tests."], "caution": "Some of these results are doubtful; see the notes after them.", "values": {"exfoliation_energy_meV_per_Å2": 25.1, "exfoliation_energy_meV_per_atom": 65, "layer_band_gap_eV": 1.91, "layer_gap_is_direct": null, "layer_least_direct_gap_eV": 1.94, "layer_least_direct_gap_at": "Γ", "layer_band_gap_hse06_eV": 2.42, "layer_band_gap_with_spin_orbit_eV": 1.9, "layer_ionisation_energy_eV": 5.18, "layer_electron_affinity_eV": 3.27, "layer_magnetic_order": "none", "layer_thickness_between_outermost_nuclei_Å": 9.94, "layer_strain_when_freed_percent": 0.0, "layer_spacing_in_the_crystal_Å": 10.18, "shortest_contact_between_layers_Å": 3.57}, "structure": {"free_layer": {"layer_group_in_its_standard_setting": "p2_1/m11", "cell": {"a": 3.82, "b": 8.176, "gamma": 90.0}, "columns": ["element", "x", "y", "height_Å"], "atoms": [["Rb", 0.25, 0.935, -1.767], ["Rb", 0.75, 0.065, 1.767], ["Tl", 0.25, 0.3335, -4.97], ["Tl", 0.75, 0.6665, 4.97], ["Zr", 0.75, 0.4324, -1.686], ["Zr", 0.25, 0.5676, 1.686], ["S", 0.75, 0.1954, -3.173], ["S", 0.25, 0.5761, -2.914], ["S", 0.25, 0.3147, -0.123], ["S", 0.75, 0.6853, 0.123], ["S", 0.75, 0.4239, 2.914], ["S", 0.25, 0.8046, 3.173]], "relaxed_in": "r²SCAN+rVV10"}, "bulk_crystal": {"cell": {"a": 8.176, "b": 3.82, "c": 10.267, "beta": 97.42}, "sites": [["Rb", "2e", 0.0922, 0.25, 0.1702], ["Tl", "2e", 0.7499, 0.25, 0.4952], ["Zr", "2e", 0.4044, 0.25, 0.8343], ["S", "2e", 0.1445, 0.25, 0.6891], ["S", "2e", 0.4717, 0.25, 0.2874], ["S", "2e", 0.6871, 0.25, 0.0117]], "relaxed_in": "r²SCAN+rVV10", "starting_structure": "a calculated one, made by putting other elements into a structure from the Materials Project or the Crystallography Open Database and relaxing it with the learned potential PET-OMat"}}, "ground_state": {"method": "r²SCAN+rVV10", "program": "dft", "energy_above_hull_meV_per_atom": 0, "magnetic_order": "none"}, "notes_on_the_results": {"notes": ["The layer's gap comes out indirect, with its valence top at a point near k = (0.09, 0.04) and its conduction bottom at Γ, but by under 0.1 eV, too little for the method to settle.", "In HSE06, by the DFT code, at the same positions and without spin–orbit coupling, the layer's gap is 2.42 eV, direct or nearly so. The crystal's gap in HSE06 is 1.93 eV.", "In the DFT code's r²SCAN+rVV10, the layer's gap is 1.90 eV with spin–orbit coupling and 1.91 eV without.", "The shortest contact between the crystal's layers is Tl–S, which may be partly a chemical bond, unlike those in the van der Waals crystals of our tests."]}, "run_times": {"this_property": ["r²SCAN+rVV10 single point, 5 runs (12 atoms): from 9 s (54 k-points) to 15 s (15 k-points, cell with vacuum) on 4 vCPUs (Intel Xeon), summing to 65 s.", "r²SCAN+rVV10 single point (12 atoms, 54 k-points): 7 s on 16 vCPUs (Intel Xeon).", "r²SCAN+rVV10 relaxation in a fixed cell, 3 runs (12 atoms, 18 k-points, cell with vacuum): from 6 s (6 steps) to 15 s (5 steps) on 16 vCPUs, summing to 32 s.", "r²SCAN+rVV10 single point with band energies, 4 runs (12 atoms, 18 k-points, cell with vacuum): from 6 s (bands at 19 k-points) to 50 s (bands at 46 k-points) on 16 vCPUs, summing to 92 s.", "HSE06 single point with band energies (12 atoms, 18 k-points, bands at 4 k-points, cell with vacuum): 32 s on 32 vCPUs (Intel Xeon).", "HSE06 single point with band energies (12 atoms, 70 k-points, bands at 2 k-points): 26 s on 16 vCPUs (Intel Xeon).", "r²SCAN+rVV10+SOC single point with band energies (12 atoms, 15 k-points, bands at 13 k-points, cell with vacuum): 9 s on 16 vCPUs (AMD EPYC).", "Together these used 66 vCPU-minutes."]}}